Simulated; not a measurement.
{"formula": "Fe2SbTe3", "space_group": "Pm", "property": "band gap", "method": {"name": "HSE06, without phonons or spin–orbit coupling", "program": "dft", "known_error": "In our tests HSE06 left no gap in two magnets that are measured to have one of about 1 eV or more."}, "notes": ["The calculation keeps the crystal's symmetry, so it could miss a gap that needs orbitals or charges to order, or atoms to pair.", "The remaining notes are on the crystal's structure and ground state.", "r²SCAN can give a metal moments that are too large, or that the real one lacks, and can choose the wrong order."], "caution": "The crystal's structure or ground state is in some doubt; see the notes after the results.", "values": {"band_gap_eV": 0.0}, "structure": {"cell": {"a": 5.342, "b": 3.8, "c": 6.322, "beta": 90.85}, "sites": [["Fe", "1a", 0, 0, 0], ["Fe", "1b", 0.4972, 0.5, 0.5024], ["Sb", "1a", 0.783, 0, 0.3543], ["Te", "1a", 0.2053, 0, 0.6394], ["Te", "1b", 0.2756, 0.5, 0.139], ["Te", "1b", 0.7204, 0.5, 0.8642]], "relaxed_in": "r²SCAN", "starting_structure": "a calculated one from the Materials Project"}, "ground_state": {"method": "r²SCAN", "program": "dft", "energy_above_hull_meV_per_atom": 96, "band_gap_eV": 0.0, "band_gap_with_spin_orbit_eV": 0.0, "magnetic_order": "antiferromagnetic", "kind_of_order_is_decided_in_this_method": false}, "notes_on_the_results": {"notes": ["The valence and conduction bands overlap, by at least 0.45 eV.", "The remaining notes are on the crystal's structure and ground state.", "The magnetic order is undecided, since the lowest states are too close to rank with confidence."]}, "run_times": {"this_property": ["HSE06 single point with band energies (12 atoms, 72 k-points, bands at 6 k-points, spin-polarised): 2.7 min on 16 vCPUs (Intel Xeon).", "PBEsol+U single point, 8 runs (12 atoms, 12 k-points, spin-polarised): 10 to 31 s each on 4 vCPUs (Intel Xeon), summing to 2.2 min.", "PBEsol+U search for the lowest filling of the orbitals (12 atoms, 12 k-points, spin-polarised, light settings): 2.6 min on 4 vCPUs (Intel Xeon).", "HSE06 single point (12 atoms, 72 k-points, spin-polarised): 2.8 min on 16 vCPUs (Intel Xeon).", "Together these used 1.8 vCPU-hours."]}}